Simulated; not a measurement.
{"formula": "BaCr2AsO10", "space_group": "P-1", "property": "orbital make-up of the electronic states", "method": {"name": "r²SCAN, with Löwdin's projections of the states", "program": "our DFT code", "known_error": "In our tests on 61 crystals, our DFT code and VASP agreed within 0.05 eV on a centre and 1 point on a share nine times in ten, but another choice of orbitals often changes a share by 10 to 60% of itself, and typically moves a centre by 0.1 eV, or by 0.3 for an early metal's d and 0.7 for a metal's p."}, "notes": ["Our DFT code projects the states on free atoms' orbitals, made orthogonal by Löwdin's method, and our own script averages over energy, so counts and shares are approximate.", "A shell's centre is the mean energy of the middle 80% of its filled states, over all its element's atoms, and its marks are the means around their 10% and 90% points. Its count includes its share of the bonds, so a formally empty shell has one too.", "What a shell has below the lowest energy that is counted, as in the 2s bands of N, O and F, is left out, so its count can be short.", "Energies are from the valence-band top, and states are counted down to −12 eV, or −17 for Ba 5p and As 4s. A shell may have gaps between its marks, so its centre is a mean and needn't be a level. Weight in a distant band can pull a mark far out, and the centre too.", "The shares of the highest filled and the lowest empty state are means over any states that are degenerate with them. Those within 0.3 eV can differ, since a flatter band nearby can outweigh that state.", "The rest of the states lies in shells that aren't named, such as most elements' outer s, or in no orbital, as between the atoms. Most metals' empty p shells aren't projected on, so their neighbours' counts and shares take in part of that weight.", "The empty d shell of Ba is projected on for the shares, and not for the counts.", "The d shell of Ba is wide enough to take in part of the neighbours' states, so its weight in the filled states can be too high.", "These states are calculated without spin–orbit coupling, which would split Ba 5p.", "The remaining notes are on the crystal's structure and ground state.", "In a chromate or an alkali metal's vanadate, the gap in r²SCAN can be too wide, as four were by 15 to 23% in our tests."], "caution": "The crystal's structure or ground state is in some doubt; see the notes after the results.", "values": {"filled_shells": {"Ba 5p": {"electrons_per_atom": 5.9, "centre_eV": -9.78, "lower_mark_eV": -9.9, "upper_mark_eV": -8.8}, "Cr 3d": {"electrons_per_atom": 3.9, "centre_eV": -3.5, "lower_mark_eV": -4.5, "upper_mark_eV": -2.4}, "As 4s": {"electrons_per_atom": 0.5, "centre_eV": -8.97, "lower_mark_eV": -9.8, "upper_mark_eV": -6.2}, "As 4p": {"electrons_per_atom": 1.2, "centre_eV": -5.07, "lower_mark_eV": -6.7, "upper_mark_eV": -2.0}, "O 2p": {"electrons_per_atom": 4.7, "centre_eV": -2.25, "lower_mark_eV": -5.1, "upper_mark_eV": -0.4}}, "shares_within_0.3_eV_of_the_valence_band_top_percent": {"O 2p": 98, "Cr 3d": 1, "the rest": 1}, "shares_within_0.3_eV_of_the_conduction_band_bottom_percent": {"Cr 3d": 52, "O 2p": 38, "Ba 5d": 2, "As 4s": 1, "As 4p": 1, "the rest": 6}, "shares_of_the_highest_filled_state_percent": {"O 2p": 98, "Cr 3d": 1, "the rest": 1}, "shares_of_the_lowest_empty_state_percent": {"Cr 3d": 51, "O 2p": 35, "Ba 5d": 4, "As 4s": 2, "As 4p": 1, "the rest": 6}}, "structure": {"cell": {"a": 7.413, "b": 7.959, "c": 8.327, "alpha": 119.79, "beta": 92.47, "gamma": 100.44}, "sites": [["Ba", "2i", 0.2189, 0.3435, 0.2911], ["Cr", "2i", 0.0791, 0.7745, 0.201], ["Cr", "2i", 0.2935, 0.8912, 0.7466], ["As", "2i", 0.3542, 0.2841, 0.7235], ["O", "2i", 0.0406, 0.6964, 0.9822], ["O", "2i", 0.1306, 0.3055, 0.7285], ["O", "2i", 0.1437, 0.0134, 0.3202], ["O", "2i", 0.1429, 0.6898, 0.5958], ["O", "2i", 0.2323, 0.6784, 0.2433], ["O", "2i", 0.2004, 0.0184, 0.9248], ["O", "2i", 0.3638, 0.0451, 0.6463], ["O", "2i", 0.4582, 0.3947, 0.9644], ["O", "2i", 0.4479, 0.3875, 0.6111], ["O", "2i", 0.4725, 0.8372, 0.8031]], "relaxed_in": "r²SCAN", "starting_structure": "a calculated one from the Alexandria database"}, "ground_state": {"method": "r²SCAN", "program": "our DFT code", "energy_above_hull_meV_per_atom": 57, "magnetic_order": "none"}, "notes_on_the_results": {"notes": ["The highest energy at which Ba 5p holds most of the states is −9.70 eV, and the next band begins 0.45 eV above that.", "The remaining notes are on the crystal's structure and ground state.", "The crystal's relaxation moved far from the starting structure."]}, "run_times": {"this_property": ["Our DFT code, r²SCAN single point with density of states, 2 runs (28 atoms, 4×4×4 k-mesh, 8×8×8 k-mesh for the density of states): 1.8 min each on 16 vCPUs (AMD EPYC).", "Of these, the runs added for the analysis of the shells (methods run: r²SCAN) used 28 vCPU-minutes.", "Of these, the runs added for the analysis of the band edges (methods run: r²SCAN) used 28 vCPU-minutes.", "A calculation may also rest on runs that weren't added for it."]}}